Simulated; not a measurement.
{"formula": "ZrCoGa2", "space_group": "I4mm", "property": "magnetic moments under pressure", "method": {"name": "r²SCAN, from cells of slightly less and more volume with the shape and atoms relaxed, at 0 K", "program": "dft", "known_error": "In our tests of r²SCAN on three strongly magnetic metals, the net moment's fall with pressure was within 12% of the measured one in two of them, but three times too small in YFe₂, and in 29 crystals whose d ln m/d ln V was 1 or more, another meta-GGA found no magnetic order in half, and typically differed by a factor of two in the rest."}, "caution": "Some of these results are doubtful; see the notes after them.", "structure": {"cell": {"a": 12.24, "c": 8.085}, "sites": [["Zr", "2a", 0, 0, 0], ["Zr", "2a", 0, 0, 0.4609], ["Zr", "8c", 0.201, 0.201, 0.5817], ["Zr", "8d", 0.2811, 0, 0.0691], ["Co", "4b", 0, 0.5, 0.3404], ["Co", "8c", 0.1626, 0.1626, 0.9253], ["Co", "8d", 0.2165, 0, 0.4317], ["Ga", "8c", 0.1329, 0.1329, 0.2378], ["Ga", "8d", 0.1619, 0, 0.7438], ["Ga", "8d", 0.3836, 0, 0.5928], ["Ga", "16e", 0.1391, 0.3521, 0.3329]], "relaxed_in": "r²SCAN", "starting_structure": "a calculated one from the Materials Project"}, "values": {"log_moment_slope_with_log_volume": 26.7, "hydrostatic_bulk_modulus_GPa": 143}, "ground_state": {"method": "r²SCAN", "program": "dft", "energy_above_hull_meV_per_atom": 0, "magnetic_order": "antiferromagnetic", "kind_of_order_is_decided_in_this_method": false}, "notes_on_the_results": {"notes": ["With 2% less and more volume (steps of 0.02 in ln V), and the shape and atoms relaxed, in the same magnetic order, the pressure changes by +3.00 and −2.73 GPa, which is a bulk modulus of 143 GPa. Each 1% of volume changes a by 0.35% and c by 0.30%.", "The integral of the spin density's size, which is 0.08 μB per atom, changes by −61.32% when squeezed and by +45.28% when stretched, so d ln m/d ln V is 26.65.", "Its elastic constants didn't settle whether the structure is mechanically stable, and these results are for it with its symmetry kept.", "The remaining notes are on the crystal's structure and ground state.", "The magnetic order is undecided, since the lowest states are too close to rank with confidence. DFT often gives a metal weak moments that the real one lacks, so this one's may not be real."]}, "run_times": {"this_property": ["r²SCAN relaxation in a fixed cell, 6 runs (40 atoms, 160 k-points, spin-polarised): from 7.1 min to 22 min (both of those: 3 steps) on 16 vCPUs, summing to 71 min."]}}